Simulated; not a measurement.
{"formula": "Nb12Al3Sn", "space_group": "Pmmm", "property": "electric field gradients and quadrupole couplings", "method": {"name": "r²SCAN", "program": "dft", "known_error": "In our tests on 74 crystals, 83 quadrupole couplings of various elements lay typically 10% from the measured ones, and within 25% four times in five, though small ones can be far off."}, "notes": ["The gradients are for atoms at rest. Vzz is the tensor's principal value of largest size. A coupling is the size of eQVzz/h, for the isotope's tabulated quadrupole moment Q (Stone, IAEA, INDC(NDS)-0833, 2021). A site's number counts its element's sites in the structure's order.", "Spin–orbit coupling is left out, which can move the gradients at and beside Sn. In our tests it moved some heavy elements' by next to nothing, and Bi's in Bi₂Se₃ by over half."], "caution": "Some of these results are doubtful; see the notes after them.", "values": {"sites": {"Nb1": {"Vzz_1e21_V_per_m2": 12.5, "asymmetry": 0.01, "isotope": "93Nb", "quadrupole_coupling_size_MHz": 96.8, "highest_NQR_line_MHz": 16.1}, "Nb2": {"Vzz_1e21_V_per_m2": 13.9, "asymmetry": 0.37, "isotope": "93Nb", "quadrupole_coupling_size_MHz": 108, "highest_NQR_line_MHz": 17.7}, "Nb3": {"Vzz_1e21_V_per_m2": 18.5, "asymmetry": 0.01, "isotope": "93Nb", "quadrupole_coupling_size_MHz": 143, "highest_NQR_line_MHz": 23.8}, "Nb4": {"Vzz_1e21_V_per_m2": 9.53, "asymmetry": 0.39, "isotope": "93Nb", "quadrupole_coupling_size_MHz": 73.8, "highest_NQR_line_MHz": 12.1}, "Nb5": {"Vzz_1e21_V_per_m2": 10.8, "asymmetry": 0.22, "isotope": "93Nb", "quadrupole_coupling_size_MHz": 83.8, "highest_NQR_line_MHz": 13.9}, "Al1": {"Vzz_1e21_V_per_m2": -0.29, "asymmetry": 0.11, "Vzz_axis": "along c", "isotope": "27Al", "quadrupole_coupling_size_MHz": 1.01, "highest_NQR_line_MHz": 0.304}, "Al2": {"Vzz_1e21_V_per_m2": 0.07, "asymmetry": 0.81, "Vzz_axis": "along c", "isotope": "27Al", "quadrupole_coupling_size_MHz": 0.266, "highest_NQR_line_MHz": 0.072}, "Sn": {"Vzz_1e21_V_per_m2": 1.83, "asymmetry": 0.86}}}, "structure": {"cell": {"a": 5.208, "b": 5.239, "c": 10.401}, "sites": [["Nb", "2i", 0.2601, 0, 0], ["Nb", "2j", 0.2391, 0, 0.5], ["Nb", "2r", 0, 0.5, 0.1243], ["Nb", "2r", 0, 0.5, 0.3677], ["Nb", "4v", 0.5, 0.2443, 0.2429], ["Al", "1f", 0.5, 0.5, 0], ["Al", "2q", 0, 0, 0.2506], ["Sn", "1h", 0.5, 0.5, 0.5]], "relaxed_in": "r²SCAN", "starting_structure": "a calculated one from the Alexandria database"}, "ground_state": {"method": "r²SCAN", "program": "dft", "energy_above_hull_meV_per_atom": 28, "magnetic_order": "none"}, "notes_on_the_results": {"notes": ["By Löwdin's projections, Al1's p orbital along the axis of Vzz holds 0.82 electrons, and the two across it 0.81 each on average; Al2's p orbital along the axis of Vzz holds 0.81 electrons, and the two across it 0.81 each on average. These counts move charge from anions to cations, so they compare only between sites with like neighbours, and to about 0.03 electron. In our tests an imbalance of under 0.2 electron followed the gradient poorly.", "At Nb1, Nb2, Nb3, Nb4, Nb5 and Sn, a coarser mesh of k-points may change the gradient by up to a quarter, or by 0.04 × 10²¹ V/m² where it is small.", "Where the asymmetry is near 1, Vzz's sign and axis say little."]}, "run_times": {"this_property": ["r²SCAN single point with electric field gradients, 2 runs (16 atoms): 14 s (320 k-points) and 22 s (648 k-points) on 16 vCPUs (AMD EPYC).", "r²SCAN single point (16 atoms, 320 k-points): 17 s on 16 vCPUs (AMD EPYC).", "Together these used 14 vCPU-minutes."]}}